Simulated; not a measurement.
{"title": "Diffusion of Os through NbAl₃, by Al vacancies", "series": ["Guests in NbAl₃, on the Al site", "Os in intermetallic compounds, on a host atom's site"], "method": "Plane-wave PAW DFT in our DFT code, in a neutral periodic cell of the ideal crystal, of fixed size, at 0 K, with no zero-point energy or spin–orbit coupling. The learned potential PET-OMat-S 1.0 proposed starting structures, and gives none of the values. r²SCAN relaxed them with quicker settings: a 2×2×2 k-mesh, a smearing of 0.2 eV, coarser grids, larger cores for a host's late metals, and plane waves that fade out around 390 eV. r²SCAN's energies are single points at those structures, on a 6×6×5 mesh (interpolated from a coarser one) with that cutoff at 570 eV and a search for lower electronic and magnetic states, and are extrapolated from a smearing of 0.1 eV to none. PBEsol, RPBE and optB86b-vdW gave single points on the coarse mesh, with spin only where r²SCAN has moments and with those structures stretched to each one's own lattice, and take r²SCAN's correction for the mesh.", "search": "The potential found 22 forms and tried 90 paths between them. r²SCAN then made 19 relaxations, screened the saddles that could matter by single points, and made 12 climbing-image elastic bands, from bent starts. No saddle's vibrations were calculated. The search allows one vacancy, within 5.2 Å of the guest, and at most one host atom on a wrong site, so it leaves out clusters of vacancies. This is diffusion through the perfect lattice, while in a real film grain boundaries are often much faster.", "definitions": "The migration barrier is the highest saddle of the lowest path found on which the guest can travel without end, over the defect's lowest form. The pair has to travel as a whole, so the vacancy must also get round the guest, or leave it and come back. A binding energy is positive where the two attract. The activation energies are the highest saddle over the lone guest on its site, with and without the cost of making the vacancy, and hold at low temperature while few guests are paired. But where a vacancy costs less than the binding energy, most guests on these sites are paired in equilibrium, so the one with equilibrium vacancies counts from the pair, and equals the migration barrier. Clusters aren't allowed for. A guest that prefers another sort of site has to pay that difference too. A removed host atom goes to a reservoir at either of two limits. Each is where the host meets that pure element (body-centred cubic Nb; face-centred cubic Al) or, if that comes first, where the other element's vacancies cost nothing. Each method has its own limits, which are named as in r²SCAN. These are outer bounds, which ignore antisites, the host's other compounds and any that the guest would form. A relaxation volume is by how much the defect would swell the crystal at a fixed shape (which the bulk modulus also assumes), and directions are on the conventional cell's three axes.", "known_errors": "Against measurements, the main method's activation energies with equilibrium vacancies, taken at a pure element's chemical potential or midway between the two and not at these records' narrower limits, were 51% off on average (2.25 eV, and at worst 101% too high, for Mo in MoSi₂) for 10 cases in TiC, ZrC, NbC, NiAl, MoSi₂, TiSi₂, CoSi₂ and TiN, and 9 were too high. That misses our mark for the values. The other functionals erred alike. The cell's size and the search's limits explain a part. The rest, which wasn't tested, is probably that real samples are off stoichiometry, and diffuse by clusters of defects or along boundaries. So diffusion in a real film may be many decades faster. The barrier wasn't checked apart from the other terms. In tests, a final mesh 1.6 times as dense moved 9 barriers by 0.01 eV on average (0.4% of their size, and 0.03 eV at most), and 21 vacancies' formation energies by 0.03 eV on average (1.4% of their size, and 0.13 eV at most). Cells of twice the size moved 14 barriers by 0.09 eV on average (3.0% of their size, and 0.39 eV at most), and 12 vacancies' formation energies by 0.07 eV on average (2.3% of their size, and 0.29 eV at most). VASP in our DFT code's place moved 7 barriers by 0.01 eV on average (0.3% of their size, and 0.02 eV at most), and 4 vacancies' formation energies by 0.01 eV on average (0.3% of their size, and 0.02 eV at most). The search can miss a lower path or form. Of 53 routes that a test searched again, twice as hard and with other potentials, 4 ended with a saddle or a resting form over 0.1 eV lower, and 2 with one that much higher, by up to 23% of the barrier. Binding energies are less sure in proportion. The denser mesh moved 7 of them by 0.03 eV on average (9% of their size, and 0.06 eV at most), and the larger cells moved 10 by 0.04 eV (10%, and 0.14 eV at most).", "host": {"name": "NbAl₃", "structure": "TiAl₃ type", "space_group": "I4/mmm (139)", "r²SCAN lattice constants, Å": [3.835, 3.835, 8.579], "r²SCAN bulk modulus, GPa": 136, "supercell": "108 sites, at least 11.5 Å from their images", "formation energy, eV per atom": {"r²SCAN": -0.48, "PBEsol": -0.42, "RPBE": -0.42, "optB86b-vdW": -0.42}, "r²SCAN mean Bader charges, e": {"Nb": -0.59, "Al": 0.2}, "r²SCAN chemical potentials, in eV from the pure elements'": {"Nb-rich": {"Nb": 0.0, "Al": -0.64}, "Al-rich": {"Nb": -1.93, "Al": 0.0}}}, "values": {"migration barrier, eV": {"r²SCAN": 1.33, "PBEsol": 1.25, "RPBE": 1.26, "optB86b-vdW": 1.21}, "vacancy's formation energy, eV": {"against pure Al": {"r²SCAN": 2.42, "PBEsol": 2.29, "RPBE": 2.06, "optB86b-vdW": 2.18}, "Nb-rich": {"r²SCAN": 1.78, "PBEsol": 1.73, "RPBE": 1.5, "optB86b-vdW": 1.62}, "Al-rich": {"r²SCAN": 2.42, "PBEsol": 2.29, "RPBE": 2.06, "optB86b-vdW": 2.18}}, "activation energy with equilibrium vacancies, eV": {"Nb-rich": {"r²SCAN": 2.85, "PBEsol": 2.87, "RPBE": 2.65, "optB86b-vdW": 2.71}, "Al-rich": {"r²SCAN": 3.49, "PBEsol": 3.44, "RPBE": 3.21, "optB86b-vdW": 3.27}}, "binding energy of the lowest pair, eV": {"r²SCAN": 0.26, "PBEsol": 0.1, "RPBE": 0.11, "optB86b-vdW": 0.12}, "activation energy at a fixed concentration of vacancies, eV": {"r²SCAN": 1.07, "PBEsol": 1.15, "RPBE": 1.15, "optB86b-vdW": 1.09}, "the path's highest hop that moves the guest": {"in which": "the guest moves 2.75 Å", "its top over the lowest pair, eV": {"r²SCAN": 1.33, "PBEsol": 1.25, "RPBE": 1.26, "optB86b-vdW": 1.21}}, "directions": "That barrier is for travel within the (0 0 1) plane or any equivalent. A vacancy that goes further than 5.2 Å from the guest wasn't tried, and might open more directions at that barrier.", "migration barrier in all three dimensions (an upper bound), eV": {"r²SCAN": 1.73, "PBEsol": 1.59, "RPBE": 1.53, "optB86b-vdW": 1.53}, "agreement": "r²SCAN, PBEsol, RPBE and optB86b-vdW put the migration barrier from 1.21 to 1.33 eV, a spread of 9% of r²SCAN's value."}, "rates": {"about": "Each is log₁₀ of a rate in s⁻¹, as ν exp(−E/kT) with that functional's energy. ν is 1.4 THz, the frequency in a sine-shaped well of the limiting hop's r²SCAN height, length and mass. That leaves out the entropy and the number of equivalent hops, which can add two or more decades, and an error of 0.1 eV is 0.75 decades at 400 °C.", "one pair's passages over the highest saddle": {"100 °C": {"r²SCAN": -5.8, "PBEsol": -4.7, "RPBE": -4.9, "optB86b-vdW": -4.2}, "400 °C": {"r²SCAN": 2.2, "PBEsol": 2.8, "RPBE": 2.7, "optB86b-vdW": 3.1}, "800 °C": {"r²SCAN": 5.9, "PBEsol": 6.3, "RPBE": 6.2, "optB86b-vdW": 6.5}}}, "the lowest form, in r²SCAN": {"form": "The guest is on a site of Al, 0.26 Å from its centre. Empty site: Al (2.7 Å from the guest).", "guest's nearest atoms' distances, Å": {"Nb": [2.62, 2.62, 3.06, 3.09], "Al": [2.65, 2.65, 2.68, 2.69, 2.7, 2.88, 2.88]}, "guest's Bader charge, e": -3.17, "guest's Bader volume, Å³": 30.1, "guest's moment, μB": 0.0, "relaxation volume, Å³": -2.6, "atoms around the guest (x y z from it, Å)": "Nb 0.02 1.88 1.83; Nb 0.02 -1.88 1.83; Al -1.92 -1.81 -0.21; Al -1.92 1.81 -0.21; Al 1.96 0.00 1.84; Al 1.94 1.86 -0.25; Al 1.94 -1.86 -0.25; Al 0.01 -1.85 -2.20; Al 0.01 1.85 -2.20; Nb -1.91 0.00 -2.39; Nb 1.95 0.00 -2.40"}, "the highest saddle, in r²SCAN": {"on a hop in which": "the guest moves 2.75 Å", "guest's nearest atoms' distances, Å": {"Al": [2.57, 2.57, 2.85, 2.86, 2.86, 2.86], "Nb": [2.64, 2.64]}, "guest's Bader charge, e": -2.52, "guest's Bader volume, Å³": 30.4, "guest's moment, μB": 0.0, "relaxation volume, Å³": -5.2, "atoms around the guest (x y z from it, Å)": "Al -0.94 0.95 2.20; Al 0.95 -0.94 -2.20; Nb 0.99 -0.99 2.24; Nb -0.99 0.99 -2.24; Al 0.85 -2.73 -0.02; Al -2.73 0.85 0.02; Al 2.73 -0.84 -0.02; Al -0.84 2.73 0.02"}, "path": {"about": "Energies here are r²SCAN's with the quicker settings, over form A, which is the lowest with the final ones. These hops can be repeated without end, and each round advances the guest by 1.92 Å along [0 1 0] on average.", "forms": {"A": {"energy, eV": 0.0, "form": "The guest is on a site of Al, 0.26 Å from its centre. Empty site: Al (2.7 Å from the guest)."}, "B": {"energy, eV": 0.7, "form": "The guest is on a site of Al, 0.21 Å from its centre. Empty site: Al (2.7 Å from the guest)."}}, "hops": [{"from": "A", "to": "B", "in which": "an atom of Al moves 2.58 Å", "top, eV": 1.13}, {"from": "B", "to": "B", "in which": "the guest moves 2.75 Å", "top, eV": 1.32}, {"from": "B", "to": "A", "in which": "an atom of Al moves 2.58 Å", "top, eV": 1.13}]}, "run_times": ["r²SCAN relaxation of the perfect supercell, in our DFT code (108 atoms): 38 s on 16 vCPUs (AMD EPYC).", "r²SCAN single points at the full cutoff, on the fine mesh with a search for lower electronic states, and on the coarse mesh, in our DFT code, 10 runs (107 to 108 atoms): 31 to 51 s each on one H100.", "single points in PBEsol, RPBE, optB86b-vdW, in our DFT code, 4 runs (107 to 108 atoms): 9 to 44 s each on one H100.", "relaxations of a reference crystal or molecule in each functional, in our DFT code, 8 runs (1 to 4 atoms): 6 to 172 s each on 8 vCPUs (AMD EPYC, Intel Xeon 6975P-C, Intel Xeon Platinum 8259CL).", "a search for forms and paths with the learned potential PET-OMat-S 1.0, which only proposes structures (107 atoms): 359 s on 8 vCPUs (Intel Xeon).", "a stretch of the search for the lowest path, which is many r²SCAN relaxations and elastic bands, in our DFT code (107 atoms): 218 s on one H100.", "a search for single sites' forms with the learned potential PET-OMat-S 1.0, which only proposes structures, 2 runs (107 to 108 atoms): 64 to 276 s each on 4 vCPUs (AMD EPYC, Intel Xeon).", "r²SCAN relaxations of one site, in our DFT code, 2 runs (107 to 108 atoms): 128 to 790 s each on 8 vCPUs (AMD EPYC, AMD EPYC 9755)."]}